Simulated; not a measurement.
{"material": "amorphous SiO₂/largely crystalline HfO₂ with an oxide layer of 50% Eu and 50% Rb", "family": "dipole layers between amorphous silica and largely crystalline hafnia", "design": {"dopant": "Eu", "codopant": "Rb", "share": 50}, "added_cations_1e14_per_cm2": {"Eu": 3.63, "Rb": 3.63}, "method": "Learned potentials made this structure. NEP89 quenched the two films, and PET-MAD relaxed them, and then, with every mass set to 25 u, melted the middle of the stack at 5000 K, held it at 3200 K for 4.5 ps, cooled it to 1400 K in 9 ps and then to 100 K, and relaxed it. r²SCAN in VASP at 420 eV (PAW, Γ point, dipole correction) then relaxed it for up to 12 steps, towards 0.12 eV/Å. Atoms tagged 0 stayed where the potentials put them, and those tagged 2 moved as one body. A threshold shift is the vacuum step of a blank, which is the same stack with a layer of HfO₂, less this stack's. The learned potential is poor for open 4f shells, so it melted Y in place of Eu, and only the DFT relaxation tells the two apart. There Eu is trivalent, with its 4f electrons held in the core, so their levels are left out of the gap. Our DFT code has no PAW file of Eu, Gd or Yb with 4f in the core, so VASP calculated these cells. The undoped ones are our DFT code's.", "check_against_measurements": "This method missed its check: for six elements, differences between mean shifts were 0.32 V off, where 0.25 was allowed and predicting no change gives 0.44. That supports a large change's direction, and not its size. The other quantities are unchecked. No measured shift was compared for Eu. No measured shift was compared for Rb.", "limits": "There is no silicon channel, gate metal or fixed charge, and the layer was put at the interface by hand. The potentials have no explicit long-range electrostatics. PET-MAD's energies favour large dipoles more than r²SCAN's do, so it probably exaggerates differences between layers. The slab's free faces can set its gap. The melt's height is fixed by an assumed volume for each oxide, which the added thickness mostly repeats.", "note": "This is one small glass. Its step scatters from glass to glass by 0.6 to 1.2 V, depending on the layer, so only the mean of many is a prediction. A state's shares are of its weight inside VASP's PAW spheres, and another division would give other shares.", "zero_of_the_shifts": "The blank only adds HfO₂ to HfO₂, which should shift nothing, yet its vacuum step lies 0.26 ± 0.05 V from that of the stack with no layer, for an unknown cause. So the zero of these shifts is unsure by about that much, and those from the blank were mostly more negative than the measured ones.", "threshold_shift_of_all_cells_V": {"mean": -1.35, "standard_error": 0.097, "cells": 124, "mean_from_the_stack_with_no_layer": -1.085}, "r2SCAN": {"vacuum_step_hafnia_less_silica_eV": 1.408, "slab_gap_eV": 2.981, "highest_filled_state_shares": {"Si": 0.0, "O": 0.92, "Hf": 0.06, "Rb": 0.01, "Eu": 0.02}, "lowest_empty_state_shares": {"Si": 0.35, "O": 0.58, "Hf": 0.0, "Rb": 0.02, "Eu": 0.05}, "threshold_shift_V": -2.948, "largest_force_left_eV_per_angstrom": 0.133, "dopants": {"Eu": {"effective_coordination_number": 5.15, "oxygen_bond_angstrom": 2.293, "share_of_its_oxygens_on_Si": 0.29, "share_of_its_oxygens_on_Hf": 0.71}, "Rb": {"effective_coordination_number": 5.31, "oxygen_bond_angstrom": 2.887, "share_of_its_oxygens_on_Si": 0.5, "share_of_its_oxygens_on_Hf": 0.6}}, "Si_O_Si_bridges": 44, "oxygens_on_one_Si": 8, "O_O_bonds": 0}, "structure_from_the_learned_potentials": {"cell_angstrom": [10.5, 10.5, 30.0], "elements": "Si O Si O O O O Si Si Si O Si Si O O O O O Si O O O Si Si O O Si O O Si Si O Si O O O O O Si O O Si O O O O O Si Si O O O O Si Si O O O O O O Si Si O O O O Si O Si O O O Hf Hf O Hf Hf O Hf Hf O O O O O O O O O Hf Hf Hf O O O O O O O Hf Hf Hf Hf O O O O Hf O O O Hf O O Hf O O O O O Hf O O O O O Hf O O O O Hf O Hf Hf Hf Hf O O O O O Hf Rb O O O O O O Eu Eu O Eu Rb O Eu Rb Rb", "tags": "1111100100001101100111010101011000010011100001010010110000011100101110112221112112112111112221111212111212121111121222121121221211121111121112211111111111111111", "positions_angstrom": [[6.384, 6.887, 9.814], [8.892, 9.912, 18.43], [1.842, 4.52, 10.716], [3.664, 1.592, 12.236], [7.218, 0.418, 9.968], [4.228, 0.771, 6.195], [3.615, 0.023, 8.549], [10.199, 6.379, 10.296], [8.544, 1.323, 6.311], [1.654, 8.799, 6.815], [7.317, 7.693, 6.292], [6.32, 3.353, 6.347], [7.777, 4.629, 11.145], [7.39, 3.433, 10.135], [10.498, 6.438, 8.736], [6.766, 5.911, 11.069], [9.206, 5.172, 10.673], [3.289, 8.769, 6.646], [4.272, 9.977, 7.164], [5.494, 10.313, 11.753], [0.122, 9.344, 12.663], [9.319, 8.076, 16.243], [1.027, 1.058, 6.026], [6.009, 3.096, 9.355], [3.034, 5.487, 8.212], [5.175, 2.095, 10.287], [7.544, 6.204, 6.934], [9.658, 7.78, 10.831], [8.376, 9.32, 8.175], [5.192, 1.434, 11.766], [7.731, 2.629, 13.452], [3.107, 3.1, 7.321], [0.102, 6.146, 7.156], [7.594, 2.522, 5.762], [7.888, 10.376, 5.895], [7.536, 2.863, 15.008], [9.104, 5.886, 6.627], [1.35, 9.315, 8.357], [2.11, 1.645, 11.73], [9.726, 10.362, 10.165], [1.024, 5.87, 11.12], [2.081, 4.222, 7.856], [1.308, 1.248, 7.632], [0.946, 4.78, 6.849], [2.177, 1.953, 5.248], [1.626, 3.26, 11.682], [8.712, 1.345, 7.955], [6.831, 9.757, 11.043], [7.343, 9.203, 6.895], [6.665, 4.953, 6.354], [6.287, 2.078, 12.776], [1.139, 9.95, 5.768], [8.087, 9.503, 12.036], [4.078, 5.514, 9.42], [8.544, 0.18, 9.079], [5.803, 9.532, 7.287], [6.145, 2.661, 7.825], [0.892, 7.412, 6.506], [7.179, 6.339, 8.513], [9.116, 1.881, 13.166], [1.414, 3.874, 9.29], [9.636, 9.316, 11.441], [2.012, 0.276, 8.743], [4.918, 3.121, 5.51], [3.367, 5.034, 10.793], [10.025, 1.533, 5.666], [1.905, 0.889, 10.279], [8.543, 9.343, 16.9], [5.262, 4.496, 9.178], [3.613, 2.255, 6.021], [4.772, 6.947, 9.589], [6.657, 8.393, 10.238], [1.918, 9.588, 22.903], [8.924, 7.916, 24.034], [0.185, 5.48, 22.425], [0.197, 6.305, 20.553], [8.977, 2.544, 21.817], [1.762, 5.64, 15.887], [8.934, 4.49, 22.931], [5.566, 7.514, 16.656], [5.535, 7.974, 20.329], [7.175, 6.671, 24.161], [3.484, 1.078, 17.758], [7.14, 1.011, 21.64], [5.423, 1.524, 23.608], [0.196, 1.559, 17.966], [5.613, 1.958, 19.889], [1.256, 1.312, 13.008], [7.152, 1.732, 17.952], [5.23, 4.297, 18.301], [3.666, 0.189, 23.44], [7.167, 0.188, 23.452], [5.422, 7.925, 24.027], [3.593, 8.743, 20.563], [3.679, 3.53, 21.406], [0.369, 2.355, 15.482], [7.208, 3.61, 21.137], [3.677, 9.111, 24.744], [8.9, 1.625, 19.957], [8.925, 1.52, 23.624], [0.16, 0.385, 19.654], [3.613, 5.456, 18.422], [3.558, 0.246, 19.619], [3.685, 5.483, 22.424], [3.447, 6.016, 20.404], [1.924, 1.524, 23.606], [7.114, 6.307, 20.554], [1.914, 7.017, 22.227], [6.804, 3.463, 18.999], [3.802, 0.983, 21.598], [0.132, 1.01, 21.647], [5.106, 7.11, 18.559], [1.926, 2.574, 21.805], [5.435, 4.497, 22.921], [7.367, 8.942, 20.463], [0.164, 0.186, 23.451], [5.416, 7.016, 22.221], [3.675, 6.669, 24.164], [1.584, 7.488, 15.307], [0.17, 9.106, 24.752], [1.89, 9.665, 18.91], [7.162, 0.378, 19.604], [7.164, 9.109, 24.752], [4.337, 8.763, 15.822], [1.934, 4.494, 22.922], [0.175, 6.665, 24.17], [8.873, 6.84, 18.496], [7.19, 5.481, 22.423], [0.186, 3.543, 21.395], [6.971, 6.295, 15.858], [6.951, 8.981, 16.918], [5.424, 9.589, 22.892], [1.843, 1.943, 17.036], [0.037, 8.917, 20.403], [8.724, 6.015, 16.795], [8.942, 7.583, 20.268], [5.398, 2.554, 21.838], [1.921, 7.92, 24.032], [8.24, 4.207, 17.731], [2.048, 6.94, 18.275], [1.903, 1.577, 19.975], [8.928, 7.013, 22.226], [8.918, 9.584, 22.906], [1.799, 7.71, 20.173], [2.857, 7.959, 13.009], [3.851, 6.128, 16.468], [7.896, 4.139, 12.681], [8.82, 0.134, 15.893], [5.4, 9.884, 19.254], [2.33, 4.043, 17.328], [1.714, 0.18, 15.87], [0.378, 3.472, 13.759], [0.053, 0.214, 14.478], [2.1, 4.662, 14.253], [8.906, 2.287, 16.761], [8.796, 7.124, 13.694], [10.218, 5.198, 15.656], [2.398, 8.812, 16.792], [5.557, 0.658, 15.93], [5.08, 4.099, 15.215]]}, "structure_after_r2SCAN": {"cell_angstrom": [10.5, 10.5, 30.0], "elements": "Si O Si O O O O Si Si Si O Si Si O O O O O Si O O O Si Si O O Si O O Si Si O Si O O O O O Si O O Si O O O O O Si Si O O O O Si Si O O O O O O Si Si O O O O Si O Si O O O Hf Hf O Hf Hf O Hf Hf O O O O O O O O O Hf Hf Hf O O O O O O O Hf Hf Hf Hf O O O O Hf O O O Hf O O Hf O O O O O Hf O O O O O Hf O O O O Hf O Hf Hf Hf Hf O O O O O Hf Rb O O O O O O Eu Eu O Eu Rb O Eu Rb Rb", "tags": "1111100100001101100111010101011000010011100001010010110000011100101110112221112112112111112221111212111212121111121222121121221211121111121112211111111111111111", "positions_angstrom": [[6.372, 6.892, 9.823], [8.006, 9.512, 18.27], [1.758, 4.464, 10.753], [3.386, 1.381, 12.214], [7.197, 0.425, 9.937], [4.228, 0.771, 6.195], [3.615, 0.023, 8.549], [10.093, 6.28, 10.27], [8.544, 1.323, 6.311], [1.654, 8.799, 6.815], [7.317, 7.693, 6.292], [6.32, 3.353, 6.347], [7.687, 4.559, 11.153], [7.224, 3.334, 10.211], [10.498, 6.438, 8.736], [6.732, 5.885, 11.06], [9.106, 5.041, 10.568], [3.289, 8.769, 6.646], [4.272, 9.977, 7.164], [5.461, 10.345, 11.75], [0.066, 9.106, 12.567], [8.395, 7.518, 16.217], [1.027, 1.058, 6.026], [5.882, 3.026, 9.367], [3.034, 5.487, 8.212], [4.936, 2.012, 10.189], [7.544, 6.204, 6.934], [9.453, 7.662, 10.733], [8.376, 9.32, 8.175], [4.907, 1.391, 11.698], [7.286, 2.572, 13.415], [3.107, 3.1, 7.321], [0.102, 6.146, 7.156], [7.594, 2.522, 5.762], [7.888, 10.376, 5.895], [7.029, 2.76, 14.961], [9.104, 5.886, 6.627], [1.35, 9.315, 8.357], [1.824, 1.564, 11.743], [9.7, 10.29, 10.151], [0.892, 5.793, 11.129], [2.081, 4.222, 7.856], [1.308, 1.248, 7.632], [0.946, 4.78, 6.849], [2.177, 1.953, 5.248], [1.537, 3.21, 11.699], [8.712, 1.345, 7.955], [6.789, 9.783, 11.034], [7.343, 9.203, 6.895], [6.665, 4.953, 6.354], [5.834, 2.29, 12.659], [1.139, 9.95, 5.768], [8.045, 9.456, 12.006], [4.031, 5.504, 9.463], [8.544, 0.18, 9.079], [5.803, 9.532, 7.287], [6.145, 2.661, 7.825], [0.892, 7.412, 6.506], [7.179, 6.339, 8.513], [8.515, 1.613, 13.087], [1.407, 3.856, 9.28], [9.563, 9.176, 11.368], [2.012, 0.276, 8.743], [4.918, 3.121, 5.51], [3.271, 5.042, 10.818], [10.025, 1.533, 5.666], [1.772, 0.871, 10.236], [7.678, 8.862, 16.763], [5.174, 4.445, 9.203], [3.613, 2.255, 6.021], [4.758, 6.919, 9.599], [6.596, 8.416, 10.214], [0.901, 8.985, 22.788], [7.907, 7.314, 23.918], [-0.832, 4.877, 22.31], [-0.81, 5.713, 20.418], [7.959, 1.955, 21.721], [0.931, 5.423, 16.03], [7.917, 3.888, 22.815], [4.74, 7.058, 16.624], [4.591, 7.455, 20.295], [6.158, 6.069, 24.046], [2.538, 0.404, 17.73], [6.169, 0.421, 21.524], [4.405, 0.922, 23.492], [-0.596, 0.952, 17.862], [4.677, 1.421, 19.798], [0.793, 1.234, 12.879], [6.141, 1.208, 17.801], [4.374, 3.793, 18.222], [2.648, -0.414, 23.325], [6.149, -0.414, 23.336], [4.405, 7.322, 23.911], [2.59, 8.147, 20.478], [2.665, 2.936, 21.318], [-0.354, 2.03, 15.47], [6.208, 3.05, 21.064], [2.66, 8.508, 24.628], [7.88, 1.175, 19.779], [7.908, 0.918, 23.508], [-0.827, -0.211, 19.549], [2.797, 4.963, 18.373], [2.553, -0.367, 19.624], [2.668, 4.881, 22.308], [2.435, 5.429, 20.301], [0.907, 0.922, 23.49], [6.104, 5.758, 20.465], [0.896, 6.415, 22.111], [5.902, 2.896, 18.933], [2.823, 0.411, 21.514], [-0.927, 0.405, 21.522], [4.198, 6.64, 18.514], [0.908, 2.0, 21.724], [4.418, 3.894, 22.805], [6.436, 8.405, 20.3], [-0.853, -0.416, 23.335], [4.398, 6.414, 22.106], [2.657, 6.067, 24.049], [0.712, 7.215, 15.312], [-0.847, 8.504, 24.636], [0.88, 9.083, 18.899], [6.169, -0.161, 19.477], [6.147, 8.507, 24.636], [3.57, 8.279, 15.675], [0.917, 3.892, 22.806], [-0.842, 6.063, 24.055], [7.728, 6.332, 18.371], [6.173, 4.878, 22.308], [-0.828, 2.948, 21.302], [6.058, 5.817, 15.784], [6.068, 8.587, 16.826], [4.407, 8.987, 22.776], [1.044, 1.536, 17.036], [-0.988, 8.31, 20.26], [7.791, 5.464, 16.695], [7.935, 6.964, 20.174], [4.393, 1.977, 21.747], [0.904, 7.317, 23.916], [7.354, 3.687, 17.713], [1.108, 6.367, 18.123], [0.923, 0.99, 19.914], [7.91, 6.411, 22.11], [7.901, 8.981, 22.79], [0.787, 7.107, 20.06], [2.435, 7.45, 13.255], [3.037, 5.713, 16.434], [7.825, 4.068, 12.693], [8.072, -0.41, 15.699], [4.408, 9.347, 19.241], [1.538, 3.573, 17.32], [1.052, -0.093, 15.679], [-0.244, 3.325, 13.799], [-0.611, 0.006, 14.296], [1.432, 4.526, 14.344], [8.079, 1.733, 16.803], [8.768, 6.943, 13.73], [9.463, 4.846, 15.64], [1.649, 8.576, 16.758], [4.66, 0.203, 15.736], [4.274, 3.68, 15.162]]}, "run_times": ["melt and quench of 2 cells with the learned potential PET-MAD, 64 runs (160 atoms): 1,997 to 6,272 s each on 4 vCPUs (AMD EPYC, Intel Xeon).", "r²SCAN relaxation in VASP, 124 runs (160 atoms): 859 to 5,820 s each on 16 vCPUs (AMD EPYC, Intel Xeon).", "HSE06 single point in VASP, 4 runs (160 atoms): 1,174 to 1,704 s each on 16 vCPUs (AMD EPYC).", "r²SCAN relaxation in VASP, with no result as it passed its time limit: 24,004 s on 16 vCPUs (AMD EPYC)."]}